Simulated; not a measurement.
{"formula": "Ba3Ni4As4", "space_group": "Pmmm", "property": "orbital make-up of the electronic states", "method": {"name": "r²SCAN, with Löwdin's projections of the states", "program": "our DFT code", "known_error": "In our tests on 61 crystals, our DFT code and VASP agreed within 0.05 eV on a centre and 1 point on a share nine times in ten, but another choice of orbitals often changes a share by 10 to 60% of itself, and typically moves a centre by 0.1 eV, or by 0.3 for an early metal's d and 0.7 for a metal's p."}, "notes": ["Our DFT code projects the states on free atoms' orbitals, made orthogonal by Löwdin's method, and our own script averages over energy, so counts and shares are approximate.", "A shell's centre is the mean energy of the middle 80% of its filled states, over all its element's atoms, and its marks are the means around their 10% and 90% points. Its count includes its share of the bonds, so a formally empty shell has one too.", "Energies are from the Fermi level, and states are counted down to −12 eV, or −17 for Ba 5p, As 4s and As 4p. A shell may have gaps between its marks, so its centre is a mean and needn't be a level. Weight in a distant band can pull a mark far out, and the centre too.", "Densities of states are of both spins, and are converged to about 5%, except beside narrow peaks and in dips. Those at the Fermi level are averaged over about 0.1 eV, so beside a steep edge they take in its tail.", "The rest of the states lies in shells that aren't named, such as most elements' outer s, or in no orbital, as between the atoms. Most metals' empty p shells aren't projected on, so their neighbours' counts and shares take in part of that weight.", "The empty d shell of Ba is projected on for the shares, and not for the counts.", "The d shell of Ba is wide enough to take in part of the neighbours' states, so its weight at the Fermi level can be too high.", "These states are calculated without spin–orbit coupling, which would split Ba 5p."], "caution": "The crystal's structure or ground state is in some doubt; see the notes after the results.", "values": {"filled_shells": {"Ba 5p": {"electrons_per_atom": 6.0, "centre_eV": -13.12, "lower_mark_eV": -13.7, "upper_mark_eV": -11.5}, "Ni 3d": {"electrons_per_atom": 9.0, "centre_eV": -1.39, "lower_mark_eV": -2.8, "upper_mark_eV": -0.5}, "As 4s": {"electrons_per_atom": 1.7, "centre_eV": -10.88, "lower_mark_eV": -13.3, "upper_mark_eV": -7.9}, "As 4p": {"electrons_per_atom": 4.2, "centre_eV": -3.05, "lower_mark_eV": -5.9, "upper_mark_eV": -0.7}}, "states_at_the_fermi_level_per_eV_per_atom": 0.47, "mean_states_per_eV_per_atom_in_ranges_from_the_fermi_level": {"−1.5 to 0 eV": 1.73, "−0.3 to 0 eV": 0.76, "0 to 0.3 eV": 0.36, "0 to 1.5 eV": 0.38}, "shares_at_the_fermi_level_percent": {"Ni 3d": 53, "As 4p": 28, "Ba 5d": 13, "As 4s": 1, "the rest": 5}, "states_at_the_fermi_level_per_eV_per_atom_of_its_element": {"Ba 5d": 0.22, "Ni 3d": 0.68, "As 4s": 0.017, "As 4p": 0.36}}, "structure": {"cell": {"a": 4.15, "b": 4.531, "c": 12.601}, "sites": [["Ba", "1a", 0, 0, 0], ["Ba", "2s", 0.5, 0, 0.3018], ["Ni", "1c", 0, 0, 0.5], ["Ni", "1h", 0.5, 0.5, 0.5], ["Ni", "2r", 0, 0.5, 0.1967], ["As", "2r", 0, 0.5, 0.3912], ["As", "2t", 0.5, 0.5, 0.1149]], "relaxed_in": "r²SCAN", "starting_structure": "a calculated one from the Open Quantum Materials Database"}, "ground_state": {"method": "r²SCAN", "program": "our DFT code", "energy_above_hull_meV_per_atom": 174, "magnetic_order": "antiferromagnetic", "kind_of_order_is_decided_in_this_method": false}, "notes_on_the_results": {"notes": ["Within 1.5 eV of the Fermi level the density of states, per eV and atom and averaged over about 0.1 eV, is highest (3.48) at −1.35 eV. It stays above half of that from −1.63 to −1.02 eV, which reaches beyond those 1.5 eV. Within 1.5 eV of the Fermi level it is lowest (0.19) at +0.45 eV.", "The remaining notes are on the crystal's structure and ground state.", "The magnetic order is undecided, since the lowest states are too close to rank with confidence. Only some starts reach its moments, and DFT often gives such a metal moments that the real one lacks, so this one's may not be real."]}, "run_times": {"this_property": ["Our DFT code, r²SCAN single point with density of states, 2 runs (22 atoms, 6×6×6 k-mesh, 11×11×11 k-mesh for the density of states, spin-polarised): 12 to 13 min each on 16 vCPUs (Intel Xeon).", "Of these, the runs added for the analysis of the shells (methods run: r²SCAN) used 3.4 vCPU-hours.", "Of these, the runs added for the analysis of the Fermi level (methods run: r²SCAN) used 3.2 vCPU-hours.", "A calculation may also rest on runs that weren't added for it."]}}